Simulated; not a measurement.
{"formula": "Sc8RuZn2", "space_group": "C2/m", "property": "relaxed structure and formation energy", "method": {"name": "r²SCAN", "program": "dft", "known_error": "On alloys and other crystals with few anions or none in our tests, it missed measured formation enthalpies by 0.05 eV per atom and volumes by 1.5% on average. Its competing phases and elements may have used any of our builds. Put on one zero, their energies agreed within 0.13 meV per atom in nine of ten, but about one magnetic run in fifty ended in another state."}, "notes": ["A learned potential took the relaxation's first steps, and DFT finished it. No distortion of lower symmetry was looked for, except any that an order of spins or orbitals brings, so the crystal may be unstable against one.", "The hull is built from a list of measured and predicted phases of these elements, in the same method. Most of those were relaxed by a learned potential and then loosely by DFT, which in a few left the potential's cell as it was.", "In our tests the cohesive energies of 22 transition metals missed by 0.4 eV per atom on average, and a compound carries its elements' errors in proportion.", "The states at the Fermi level are averaged over about 0.1 eV.", "A label such as Sc1 counts that element's sites, in the structure's order.", "The formation energy is relative to hcp Sc (ferromagnetic in r²SCAN, unlike the real metal; the moments lower that metal by about 40 meV per Sc atom), hcp Ru and hcp Zn.", "Our list of phases has no other structure of this formula, so none was compared."], "caution": "Some of these results are doubtful; see the notes after them.", "structure": {"cell": {"a": 16.03, "b": 4.826, "c": 6.315, "beta": 109.76}, "sites": [["Sc", "4i", 0.0918, 0, 0.438], ["Sc", "4i", 0.161, 0, 0.9651], ["Sc", "4i", 0.3057, 0, 0.7034], ["Sc", "4i", 0.4765, 0, 0.213], ["Ru", "2a", 0, 0, 0], ["Zn", "4i", 0.3194, 0, 0.2944]], "relaxed_in": "r²SCAN", "before_relaxation": {"source": "a calculated one from the Alexandria database", "space_group": "C2/m", "cell": {"a": 16.045, "b": 4.821, "c": 6.36, "beta": 109.95}, "sites": [["Sc", "4i", 0.0932, 0, 0.4378], ["Sc", "4i", 0.1609, 0, 0.963], ["Sc", "4i", 0.3056, 0, 0.7056], ["Sc", "4i", 0.4765, 0, 0.2125], ["Ru", "2a", 0, 0, 0], ["Zn", "4i", 0.3193, 0, 0.2965]]}}, "values": {"formation_energy_eV_per_atom": -0.287, "energy_above_hull_meV_per_atom": 15, "cohesive_energy_eV_per_atom": 4.06, "band_gap_eV": 0.0, "states_at_fermi_level_per_eV_per_atom": 0.55, "unenhanced_sommerfeld_coefficient_mJ_per_K2_per_mol_of_atoms": 1.29, "density_g_per_cm3": 4.27, "volume_Å3_per_atom": 20.9, "magnetic_order": "ferromagnetic", "kind_of_order_is_decided_in_this_method": false, "net_moment_μB_per_formula_unit": 1.15, "dimensions_of_bonding": 3, "is_polar": false, "nearest_neighbours_Å": {"Sc–Ru": 2.66, "Sc–Zn": 2.67}, "neighbours": {"Sc1": "1 Ru at 2.66 Å, 2 Zn at 3.01 Å and 10 Sc at 3.08 to 3.68 Å", "Sc2": "1 Ru at 2.66 Å, 3 Zn (1 at 2.68 and 2 at 2.99 Å) and 9 Sc at 3.12 to 3.65 Å", "Sc3": "3 Zn (1 at 2.67 and 2 at 3.14 Å) and 10 Sc at 3.12 to 3.54 Å", "Sc4": "1 Zn at 2.74 Å, 2 Ru at 2.85 Å and 10 Sc at 3.03 to 3.68 Å", "Ru": "8 Sc (4 at 2.66 and 4 at 2.85 Å) [cube]", "Zn": "9 Sc at 2.67 to 3.14 Å"}, "lowest_mixture_of_other_formulas": [{"formula": "Sc2Zn", "space_group": "Pnma", "share_of_atoms": 0.545, "formation_energy_eV_per_atom": -0.295, "structure_is_from": "OQMD"}, {"formula": "Sc11Ru4", "space_group": "Fm-3m", "share_of_atoms": 0.341, "formation_energy_eV_per_atom": -0.411, "structure_is_from": "the Materials Project"}, {"formula": "Sc", "share_of_atoms": 0.114}], "energy_above_that_mixture_meV_per_atom": 15}, "notes_on_the_results": {"notes": ["The magnetic order is undecided, since the lowest states are too close to rank with confidence. DFT often gives a metal weak moments that the real one lacks, so this one's may not be real."]}, "run_times": {"relaxation_and_ground_state": ["The learned potential PET-MAD, first guess at the structure, which DFT may not use (11 atoms): 10 s on 4 vCPUs (Intel Xeon).", "r²SCAN single point, 2 runs (11 atoms): 14 s (200 k-points, light settings) and 25 s (48 k-points, spin-polarised) on 4 vCPUs (AMD EPYC).", "r²SCAN single point, 19 runs (spin-polarised): from 13 s (11 atoms, 200 k-points, light settings) to 2.1 min (22 atoms, 120 k-points, light settings) on 16 vCPUs, summing to 14 min.", "r²SCAN relaxation, 2 runs (spin-polarised): 26 s (11 atoms, 200 k-points, 5 steps) and 2.1 min (22 atoms, 216 k-points, 4 steps) on 16 vCPUs (AMD EPYC).", "r²SCAN single point with band energies (11 atoms, 432 k-points, bands at 338 k-points, spin-polarised): 52 s on 16 vCPUs (AMD EPYC).", "Together these used 4.6 vCPU-hours."]}}